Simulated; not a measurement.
{"material": "amorphous Ga₇₈Sn₂₂ oxide", "family": "amorphous oxide semiconductors", "design": {"base": "Ga", "second": "Sn", "second_percent": 22, "third": null, "third_percent": 0, "fourth": null, "fourth_percent": 0}, "nominal_atomic_percent": {"Ga": 29.89, "O": 61.69, "Sn": 8.43}, "method": "One cell of this glass, which learned potentials quenched from the melt and DFT then relaxed. One cell's values scatter about the glass's. Springs kept the hot anions from pairing. So fast a quench leaves more disorder than a real glass has, and the composition may really crystallise or unmix. VASP then calculated the cells in r²SCAN+rVV10 at one k-point, without spin. A cell counts as relaxed if no force is over 0.15 eV/Å. A learned potential proposes how the ions follow a strain or a field, and directions in which it slides are pinned. That can leave one cell's modulus a fifth too high. The moduli are Voigt's averages, an upper bound. Neighbours are counted within 1.32 times the cation's usual distance to its three nearest anions, and their means are over the cations. The mean bond length averages each kind of bond's median. The formation energy is from the elements' crystals and molecules, whose runs had their own cutoff and k-meshes, with no correction. The electrons' responses are plain r²SCAN's. The spectrum is of independent electrons on a finer mesh, with the empty bands raised by HSE06's shift. Tauc's line is fitted where α is 30,000 to 200,000 per cm, and no gap is given where it ends well below the cells' lowest transitions. The index is at 633 nm, from ε∞ in a finite field, with that spectrum's dispersion.", "check_against_measurements": {"summary": "Against measurements on dense films and bulk glasses of oxides and oxynitrides, this method's mean error, and its root-mean-square error in a change, were: density 1% low and 5% (45 cases); Young's modulus 18% low and 21% (29 cases); index 1% high and 3% (34 cases); dielectric constant κ 3% low and 37% (76 cases); Tauc gap 13% low and 23% (31 cases, and 1 with no value). Over amorphous materials of all sorts, they were 1% high and 2% for 50 bond lengths, and 1% high and 13% for 53 coordination numbers. No formation energy or thermal conductivity was compared.", "properties": {"density": {"bar": "met", "least_change_taken_as_resolved": "12%"}, "Young's modulus": {"bar": "missed, with an error in a change of 21% (23% among films), against a bar of 11% and 64% for predicting no change", "least_change_taken_as_resolved": "26%"}, "refractive index": {"bar": "missed, with an error in a change of 4.1% among films, against a bar of 3.5% and 19% for predicting no change", "least_change_taken_as_resolved": "7%"}, "dielectric constant κ": {"bar": "missed, with an error in a change of 37% (45% among films), against a bar of 15% and 90% for predicting no change", "least_change_taken_as_resolved": "57%"}, "mean bond length": {"bar": "missed, with an error in a change of 2.7% among films, against a bar of 2% and 22% for predicting no change", "least_change_taken_as_resolved": "4%"}, "mean coordination number": {"bar": "missed, with an error in a change of 13% (15% among films), against a bar of 10% and 69% for predicting no change", "least_change_taken_as_resolved": "17%"}}}, "atoms_in_the_cell": {"Ga": 30, "O": 63, "Sn": 9}, "density_g_per_cm3": 5.803, "youngs_modulus_gpa": 113.828, "mean_coordination": 4.872, "mean_bond_length_angstrom": 1.939, "formation_energy_ev_per_atom": -1.942, "bulk_modulus_gpa": 93.962, "shear_modulus_gpa": 43.844, "failures": [], "structure_from_the_learned_potential": {"cubic_cell_side_angstrom": 10.622, "positions_angstrom": {"Ga": [[5.232, 7.332, 3.21], [8.274, 6.594, 0.817], [6.042, 10.148, 9.614], [2.943, 5.138, 4.084], [2.497, 5.241, 8.855], [3.816, 10.22, 5.493], [9.415, 0.908, 5.758], [9.903, 7.574, 2.85], [2.248, 8.107, 3.687], [8.102, 2.721, 3.814], [3.852, 10.078, 2.141], [6.106, 4.788, 1.274], [7.782, 3.276, 9.711], [6.909, 10.243, 3.783], [0.701, 5.151, 0.88], [6.523, 8.108, 5.866], [8.178, 9.612, 8.015], [3.699, 7.004, 6.475], [6.293, 1.625, 1.467], [8.643, 9.762, 1.014], [9.723, 2.102, 1.266], [7.965, 5.845, 4.02], [0.795, 9.97, 7.324], [10.566, 7.509, 9.428], [2.715, 2.312, 7.226], [6.381, 1.599, 7.153], [5.256, 4.622, 6.92], [0.402, 3.411, 4.122], [3.294, 10.054, 8.57], [0.893, 10.227, 0.182]], "O": [[5.349, 9.144, 3.007], [5.174, 6.293, 1.689], [5.244, 0.765, 0.09], [6.415, 2.646, 3.103], [2.666, 2.542, 10.521], [3.827, 5.667, 10.034], [3.947, 1.149, 8.268], [3.44, 6.801, 3.419], [2.661, 9.725, 6.864], [0.308, 10.552, 5.189], [5.608, 2.947, 6.084], [8.356, 8.155, 1.964], [6.479, 10.479, 7.777], [4.036, 5.342, 5.621], [9.274, 3.24, 8.661], [7.152, 4.758, 7.515], [2.853, 9.88, 3.868], [7.603, 5.423, 2.219], [4.009, 3.762, 8.105], [9.803, 5.512, 7.097], [4.253, 1.275, 2.505], [8.025, 4.237, 4.88], [8.309, 0.972, 4.252], [0.111, 8.105, 7.637], [10.241, 2.714, 5.642], [1.577, 3.764, 8.112], [1.959, 4.588, 2.09], [3.213, 1.614, 5.564], [9.585, 10.51, 7.375], [3.379, 8.57, 1.191], [7.539, 7.956, 7.444], [5.494, 0.414, 4.988], [9.903, 0.317, 2.019], [0.714, 8.669, 2.893], [4.68, 8.464, 5.82], [7.936, 2.35, 0.681], [1.916, 7.613, 5.382], [2.01, 0.187, 1.545], [0.041, 3.506, 0.34], [6.373, 2.434, 8.865], [1.456, 2.111, 3.267], [8.066, 1.979, 6.642], [1.224, 4.937, 4.779], [6.459, 7.446, 10.334], [7.107, 4.915, 10.282], [5.252, 6.428, 7.606], [8.87, 6.729, 9.666], [1.658, 9.695, 9.232], [1.206, 1.283, 7.742], [7.846, 9.857, 9.899], [3.879, 3.698, 3.418], [10.271, 8.865, 0.124], [6.413, 6.721, 4.528], [7.669, 9.186, 5.023], [1.086, 6.09, 9.939], [9.63, 3.169, 2.862], [5.165, 3.259, 0.872], [9.544, 6.741, 4.438], [2.271, 6.428, 7.494], [10.048, 6.232, 1.584], [4.604, 8.994, 9.287], [7.185, 0.047, 1.955], [10.428, 1.066, 10.338]], "Sn": [[7.058, 6.422, 8.687], [2.852, 2.759, 1.881], [0.885, 0.123, 3.303], [4.46, 7.383, 0.063], [4.519, 2.513, 9.68], [0.476, 2.527, 9.195], [8.85, 3.841, 6.731], [4.808, 2.224, 4.385], [0.537, 6.543, 6.246]]}}, "structure_relaxed_by_dft": {"cubic_cell_side_angstrom": 10.605, "positions_angstrom": {"Ga": [[5.249, 7.32, 3.222], [8.245, 6.586, 0.835], [6.027, 10.091, 9.6], [2.938, 5.136, 4.065], [2.484, 5.241, 8.82], [3.808, 10.219, 5.481], [9.385, 0.901, 5.751], [9.894, 7.585, 2.855], [2.265, 8.106, 3.636], [8.088, 2.738, 3.801], [3.859, 10.068, 2.112], [6.104, 4.73, 1.326], [7.756, 3.264, 9.68], [6.91, 10.217, 3.784], [0.702, 5.157, 0.883], [6.511, 8.102, 5.895], [8.178, 9.588, 8.009], [3.666, 7.02, 6.448], [6.26, 1.611, 1.462], [8.631, 9.747, 1.018], [9.702, 2.102, 1.258], [7.974, 5.851, 4.04], [0.79, 9.954, 7.3], [10.541, 7.5, 9.4], [2.704, 2.323, 7.197], [6.34, 1.561, 7.114], [5.253, 4.632, 6.9], [0.41, 3.404, 4.113], [3.283, 10.017, 8.552], [0.89, 10.199, 0.183]], "O": [[5.353, 9.138, 3.003], [5.182, 6.261, 1.702], [5.205, 0.733, 0.089], [6.403, 2.703, 3.07], [2.643, 2.528, 10.475], [3.818, 5.635, 10.013], [3.952, 1.129, 8.223], [3.458, 6.792, 3.418], [2.649, 9.693, 6.842], [0.308, 10.535, 5.176], [5.604, 2.959, 6.06], [8.325, 8.148, 1.991], [6.457, 10.422, 7.759], [4.024, 5.342, 5.612], [9.269, 3.222, 8.653], [7.142, 4.732, 7.53], [2.856, 9.886, 3.849], [7.606, 5.403, 2.243], [3.999, 3.754, 8.079], [9.789, 5.5, 7.098], [4.273, 1.277, 2.503], [8.028, 4.238, 4.894], [8.278, 0.981, 4.238], [0.076, 8.103, 7.605], [10.231, 2.7, 5.636], [1.557, 3.767, 8.073], [1.982, 4.599, 2.079], [3.204, 1.624, 5.533], [9.574, 10.514, 7.375], [3.36, 8.526, 1.216], [7.552, 7.92, 7.451], [5.506, 0.437, 5.006], [9.896, 0.319, 2.025], [0.721, 8.683, 2.863], [4.67, 8.468, 5.793], [7.905, 2.35, 0.684], [1.902, 7.609, 5.338], [2.031, 0.199, 1.524], [0.054, 3.504, 0.344], [6.351, 2.401, 8.843], [1.472, 2.118, 3.238], [8.04, 1.969, 6.639], [1.221, 4.932, 4.772], [6.452, 7.448, 10.339], [7.061, 4.891, 10.283], [5.249, 6.442, 7.59], [8.856, 6.692, 9.664], [1.643, 9.643, 9.215], [1.218, 1.272, 7.741], [7.839, 9.844, 9.889], [3.887, 3.701, 3.403], [10.24, 8.838, 0.138], [6.415, 6.712, 4.553], [7.677, 9.179, 5.047], [1.089, 6.094, 9.922], [9.623, 3.171, 2.851], [5.102, 3.241, 0.86], [9.557, 6.76, 4.468], [2.24, 6.44, 7.469], [10.032, 6.222, 1.611], [4.576, 8.942, 9.286], [7.174, 0.048, 1.951], [10.405, 1.056, 10.318]], "Sn": [[7.044, 6.402, 8.692], [2.873, 2.771, 1.852], [0.902, 0.137, 3.296], [4.451, 7.342, 0.085], [4.502, 2.495, 9.641], [0.494, 2.52, 9.189], [8.844, 3.825, 6.735], [4.813, 2.238, 4.37], [0.503, 6.554, 6.203]]}}, "run_times": ["melt and quench on the learned potential PET-MAD-S 1.6 (with VASP's single points, to correct its pressure), 6 runs (99 to 102 atoms): 1,742 to 4,107 s each on 16 vCPUs (AMD EPYC, Intel Xeon).", "r²SCAN+rVV10 relaxation in VASP, 6 runs (99 to 102 atoms): 657 to 1,339 s each on 16 vCPUs (AMD EPYC, Intel Xeon).", "r²SCAN response to a field in VASP, 4 runs (99 to 102 atoms): 1,254 to 4,072 s each on 16 vCPUs (AMD EPYC, Intel Xeon).", "r²SCAN+rVV10 force constants in VASP, 4 runs (99 to 102 atoms): 1,275 to 2,146 s each on 16 vCPUs (AMD EPYC, Intel Xeon).", "r²SCAN+rVV10 elastic constants in VASP, 6 runs (99 to 102 atoms): 1,861 to 4,607 s each on 16 vCPUs (AMD EPYC, Intel Xeon).", "HSE06 levels in VASP, 4 runs (99 to 102 atoms): 264 to 393 s each on 16 vCPUs (AMD EPYC).", "r²SCAN optical spectrum in VASP, 4 runs (99 to 102 atoms): 1,389 to 3,119 s each on 16 vCPUs (AMD EPYC, Intel Xeon)."]}